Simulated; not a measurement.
{"formula": "Ga2O3", "space_group": "C2/m", "property": "the elastic constants, and the bulk, shear and Young's moduli", "method": {"name": "small strains, starting from the crystal as relaxed in vdW-DF2", "program": "VASP 6.6.1", "run_in": "vdW-DF2", "as_run": ["VASP strained the relaxed crystal, in vdW-DF2."], "in_general": "The cell is strained slightly along each independent direction, its atoms are relaxed, and the elastic constants are read from the stresses, in the ground state's own method and magnetic order. The moduli are Hill's means for a dense polycrystal at 0 K. They say how a perfect crystal gives at first, and nothing of when it yields or breaks. Our DFT code, VASP or ABINIT gives the forces and stresses, and our own scripts fit the constants to them. Outside our DFT code they also relax the atoms, and they correct VASP's stress for its cutoff."}, "notes": ["VASP strained the relaxed crystal, in vdW-DF2."], "values": {"bulk_modulus_in_GPa": 140, "shear_modulus_in_GPa": 64, "Young's_modulus_in_GPa": 165}, "structure": {"cell": {"a": 12.672, "b": 3.139, "c": 5.972, "beta": 103.62}, "sites": [["Ga", "4i", 0.0896, 0, 0.2936], ["Ga", "4i", 0.3417, 0, 0.1877], ["O", "4i", 0.1629, 0, 0.6079], ["O", "4i", 0.174, 0, 0.065], ["O", "4i", 0.4958, 0, 0.7566]], "relaxed_in": "vdW-DF2", "starting_structure": "a measured one from the Crystallography Open Database"}, "notes_on_the_results": {"notes": ["Elastic constants in GPa (atoms relaxed under strains of about 1%, x along a and y in the plane of a and b): C₁₁ = 197, C₁₂ = 101, C₁₃ = 96.7, C₂₂ = 286, C₂₃ = 49.8, C₃₃ = 284, C₄₄ = 33.6, C₅₅ = 63.2, C₆₆ = 84.4, C₁₅ = −16.0, C₂₅ = 13.6, C₃₅ = 7.7, C₄₆ = 12.3.", "A polycrystal, by Hill's mean: bulk modulus 140 GPa, shear modulus 63.5 GPa, Young's modulus 165 GPa, Poisson's ratio 0.30."]}, "run_times": {"this_calculation": ["The learned potential PET-OMat, finite-difference Hessian to precondition DFT's relaxation, 9 runs (10 atoms): 8 to 10 s each on 4 vCPUs, summing to 75 s.", "VASP, vdW-DF2 relaxation in a fixed cell for the elastic constants, 9 runs (10 atoms, 160 k-points): from 1.8 min to 3.7 min (both of those: 3 steps) on 16 vCPUs, summing to 25 min.", "Together these used 6.7 vCPU-hours."]}}